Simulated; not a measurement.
{"formula": "La2HfO5", "space_group": "Pnma", "property": "dielectric response", "method": {"name": "r²SCAN perturbation theory, at 0 K", "program": "dft", "known_error": "In our tests against measurements, in r²SCAN, electronic permittivities under 5, in transition metals' compounds, were typically 10% off (4 crystals), and static ones under 20 were 4% off (85, mostly measured at room temperature)."}, "notes": ["The indices and the reflectance, at normal incidence, hold well below the gap and above the vibrations, and the polarisability is by Clausius and Mossotti's relation. A single permittivity is a mean over directions, and the single index and the reflectance follow from the mean electronic permittivity. The principal indices are listed lowest first, and the birefringence is their spread.", "Tensors have x along a and y in the plane of a and b, and a Born tensor is that of the atom at its site's listed position, with a row for each direction of the field. An element's sites are numbered in the structure's order.", "The listed frequencies are harmonic, at Γ and transverse, with each degenerate set given once. Stability away from Γ wasn't calculated.", "The values leave out spin–orbit coupling.", "The remaining notes are on the crystal's structure and ground state.", "The gap in r²SCAN is typically 20 to 30% too narrow, by our tests."], "values": {"static_permittivity": 14.9, "electronic_permittivity": 3.93, "ionic_permittivity": 11.0, "refractive_index": 1.98, "principal_refractive_indices": [1.971, 1.974, 2.0], "birefringence": 0.029, "reflectance_below_the_gap": 0.108, "electronic_polarisability_Å3_per_formula_unit": 15.5, "static_permittivity_tensor": [[13.7, 0, 0], [0, 16.3, 0], [0, 0, 14.7]], "electronic_permittivity_tensor": [[3.9, 0, 0], [0, 4.0, 0], [0, 0, 3.89]], "born_charges_e": [{"site": "La1", "mean": 4.16, "tensor": [[4.24, 0, -0.26], [0, 4.23, 0], [-0.49, 0, 4.0]]}, {"site": "La2", "mean": 3.98, "tensor": [[4.03, 0, 0.33], [0, 4.22, 0], [0.18, 0, 3.7]]}, {"site": "Hf", "mean": 4.28, "tensor": [[3.6, 0, 0.33], [0, 4.75, 0], [0.47, 0, 4.5]]}, {"site": "O1", "mean": -2.3, "tensor": [[-3.39, 0, -0.75], [0, -2.1, 0], [-0.8, 0, -1.41]]}, {"site": "O2", "mean": -2.58, "tensor": [[-2.03, 0, -0.02], [0, -2.33, 0], [-0.08, 0, -3.38]]}, {"site": "O3", "mean": -2.42, "tensor": [[-1.61, 0, 0.03], [0, -3.71, 0], [0.13, 0, -1.92]]}, {"site": "O4", "mean": -2.53, "tensor": [[-2.26, 0, 0.15], [0, -2.5, 0], [0.22, 0, -2.83]]}, {"site": "O5", "mean": -2.6, "tensor": [[-2.58, 0, -0.17], [0, -2.56, 0], [-0.33, 0, -2.66]]}], "infrared_active_frequencies_cm-1": [82, 90, 96, 96, 100, 117, 123, 147, 160, 160, 168, 170, 186, 204, 228, 249, 257, 282, 287, 291, 303, 317, 331, 333, 349, 395, 410, 416, 466, 482, 513, 560, 576, 632, 654, 724, 737], "permittivity_that_each_adds": [0.04, 0.27, 0.01, 0.38, 0.04, 0.2, 0.0, 0.06, 0.02, 0.34, 0.37, 0.6, 0.09, 0.0, 2.0, 1.24, 1.02, 0.38, 0.0, 0.12, 1.43, 0.11, 0.25, 0.31, 0.68, 0.09, 0.05, 0.09, 0.0, 0.02, 0.32, 0.23, 0.16, 0.01, 0.0, 0.06, 0.01], "other_optical_frequencies_cm-1": [51, 58, 64, 68, 72, 75, 96, 99, 101, 105, 105, 112, 117, 128, 129, 130, 139, 159, 167, 172, 199, 204, 211, 228, 237, 247, 260, 261, 274, 277, 288, 317, 321, 322, 326, 326, 329, 333, 352, 365, 369, 373, 396, 396, 427, 452, 462, 512, 576, 578, 578, 579, 586, 651, 718, 728], "highest_polar_longitudinal_frequency_cm-1": 755}, "structure": {"cell": {"a": 11.179, "b": 3.945, "c": 11.897}, "sites": [["La", "4c", 0.1101, 0.25, 0.2212], ["La", "4c", 0.1324, 0.25, 0.5629], ["Hf", "4c", 0.179, 0.25, 0.8821], ["O", "4c", 0.0118, 0.25, 0.8403], ["O", "4c", 0.2304, 0.25, 0.046], ["O", "4c", 0.2642, 0.25, 0.3857], ["O", "4c", 0.2632, 0.25, 0.7327], ["O", "4c", 0.4966, 0.25, 0.1023]], "relaxed_in": "r²SCAN", "starting_structure": "a calculated one from the Materials Project"}, "ground_state": {"method": "r²SCAN", "program": "dft", "energy_above_hull_meV_per_atom": 30, "magnetic_order": "none"}, "notes_on_the_results": {"notes": ["Of the 11.0 that the ions add to the mean permittivity, 2.00 comes from the vibration at 228 cm⁻¹ (kinetic energy 91% O), 1.43 from that at 303 cm⁻¹ (93% O) and 1.24 from that at 249 cm⁻¹ (91% O). The lowest vibration that adds 0.1 or more is at 90 cm⁻¹ (51% La, 37% Hf and 12% O), and adds 0.27. The polar vibrations' mean frequency, weighted by what each adds and taken over inverse squares, is 205 cm⁻¹.", "The lowest optical vibration's kinetic energy is 56% Hf, 30% La and 14% O, and the highest one's 94% O.", "The structure's symmetry forbids piezoelectricity."]}, "run_times": {"this_property": ["r²SCAN DFPT Γ-point phonons, permittivity and Born charges with their ground state (32 atoms, 20 k-points, further k-points of its own for the field's response): 2.5 min on 16 vCPUs (AMD EPYC)."]}}